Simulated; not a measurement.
{"formula": "Ca2MgBiSb", "space_group": "Cmc2_1", "property": "band gap", "method": {"name": "HSE06, without phonons or spin–orbit coupling, but for the values that name the coupling", "program": "dft", "known_error": "In our tests on 56 compounds of Tl, Pb or Bi, HSE06 without spin–orbit coupling missed the measured gap by 0.5 eV on average, and was usually too wide."}, "notes": ["HSE06's band edges were sought on its k-mesh, at points where the ground state's bands lie at or near their edges, and where its own levels pointed to a narrower gap. So a place that symmetry doesn't fix is usually taken from those bands, and is only rough.", "The change that spin–orbit coupling makes to the gap is from HSE06 made self-consistent with it.", "The gap with the coupling is the one to compare with measurement.", "In our tests on 16 gaps under 4 eV, HSE06 with the coupling was 0.2 eV narrower than measured on average, and it can be 1 eV narrower in an ionic crystal.", "Coordinates of k are in the reciprocal axes of the conventional cell.", "The remaining notes are on the crystal's structure and ground state.", "The ground state's two gaps alone don't show whether spin–orbit coupling has inverted the bands."], "caution": "Some of these results are doubtful; see the notes after them.", "values": {"band_gap_eV": 0.71, "gap_type": "indirect", "valence_top_at": "Γ", "conduction_bottom_at": "zone-boundary point k = (0, 1, 0)", "least_direct_gap_eV": 1.09, "least_direct_gap_at": "near k = (0, 0.36, 0)", "band_gap_with_spin_orbit_eV": 0.35, "least_direct_gap_with_spin_orbit_eV": 0.8}, "structure": {"cell": {"a": 4.685, "b": 17.576, "c": 7.301}, "sites": [["Ca", "4a", 0, 0.0218, 0], ["Ca", "4a", 0, 0.1953, 0.3023], ["Mg", "4a", 0, 0.4012, 0.1681], ["Bi", "4a", 0, 0.1784, 0.777], ["Sb", "4a", 0, 0.4356, 0.7814]], "relaxed_in": "r²SCAN+rVV10", "starting_structure": "a calculated one from the Open Quantum Materials Database"}, "ground_state": {"method": "r²SCAN+rVV10", "program": "dft", "energy_above_hull_meV_per_atom": 0, "band_gap_eV": 0.54, "band_gap_with_spin_orbit_eV": 0.23, "magnetic_order": "none"}, "notes_on_the_results": {"notes": ["In so narrow a gap the coupling may have inverted the bands, which this calculation doesn't check."]}, "run_times": {"this_property": ["HSE06 single point with band energies, 2 runs (10 atoms, bands at 2 k-points): 25 s (36 k-points) and 28 s (48 k-points) on 16 vCPUs (AMD EPYC).", "HSE06+SOC single point with band energies, 3 runs (10 atoms, 36 k-points): from 2.2 min (bands at 2 k-points) to 4.0 min (bands at 7 k-points) on 32 vCPUs (AMD EPYC), summing to 9.8 min.", "Together these used 5.5 vCPU-hours."]}}